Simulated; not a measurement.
{"formula": "Ba2Cu2NpS5", "space_group": "C2/m", "property": "magnetic ordering temperature, exchange couplings and magnons", "method": {"name": "r²SCAN fit to collinear orders' energies, with a classical Monte Carlo", "program": "The DFT code and UppASD 6.0.2", "known_error": "Our tests had too few crystals with such spins to give its error."}, "notes": ["These values belong to the calculated collinear order, which may well not be the real one, and another order would have others.", "The couplings are from the energies of collinear orders, with the relaxed crystal held. 14 runs were made, in cells of up to 40 atoms. The k-meshes have 24 to 60 points.", "The Curie–Weiss temperature is much rougher than an ordering temperature, and can have the wrong sign where couplings compete.", "With the same couplings, quantum spins S would have mean-field and Curie–Weiss temperatures (S + 1)/S times as large as these classical ones.", "The remaining notes are on the crystal's structure and ground state.", "A partly filled 5f shell has several states in r²SCAN, and a calculation can end in one that is up to 0.1 eV per atom above the lowest, with another gap and another ranking of the magnetic orders.", "The ground state's moments on neptunium are the spins alone, without the orbital moments that spin–orbit coupling brings. The real moments on neptunium, and their order, may be quite different, or they may vanish.", "r²SCAN puts the filled 5f levels of neptunium too high and the empty ones too low, so the real gap may be much wider than r²SCAN's.", "With spin–orbit coupling a gap in r²SCAN is usually too narrow, so it needn't be nearer the real one than the gap without.", "r²SCAN can choose the wrong magnetic order, or give one to a crystal that really has none."], "caution": "Some of these results are doubtful; see the notes after them.", "values": {"neel_temperature_K": null}, "structure": {"cell": {"a": 13.639, "b": 4.076, "c": 9.35, "beta": 115.97}, "sites": [["Ba", "4i", 0.1769, 0, 0.6986], ["Cu", "4i", 0.4472, 0, 0.7025], ["Np", "2a", 0, 0, 0], ["S", "2d", 0, 0.5, 0.5], ["S", "4i", 0.1432, 0, 0.3071], ["S", "4i", 0.3891, 0, 0.0649]], "relaxed_in": "r²SCAN", "starting_structure": "a calculated one, made by putting other elements into a structure from the Materials Project or the Crystallography Open Database and relaxing it with the learned potential PET-OMat"}, "ground_state": {"method": "r²SCAN", "program": "dft", "energy_above_hull_meV_per_atom": 0, "magnetic_order": "antiferromagnetic", "kind_of_order_is_decided_in_this_method": false}, "notes_on_the_results": {"notes": ["The fit is too poor for any of the figures below to be given as a value. Such a misfit comes from couplings of more than two spins, from orbitals that are filled differently in different orders, or from longer couplings than could be fitted.", "They are fitted to E = −Σ J e·e over pairs of unit vectors, so a positive J favours parallel spins. There are 4 couplings, out to 9.1 Å, which take in those of longer bonds. Of the couplings, 3 are too small to tell from none, and taken as none. The fit misses the energies by 0.26 meV per spin, where those energies span 2.1 meV per spin. The spins are Np 3.0 μB, by the orders' net moments. Spin–orbit coupling is left out, and the functional describes the f moments of Np badly, so what follows may be far from the truth.", "The chief couplings in meV, each with the first atom's number of such neighbours: Np–Np +0.83 (2 at 4.08 Å).", "All of one atom's couplings add up to: Np +1.65 meV.", "In the model this order is stable against every small turn, so no spiral, canting or other order lies lower.", "In a classical Monte Carlo (UppASD) it orders at 0.13 K, against 6.4 K in mean field. Its couplings of over a twentieth of the strongest join the spins only into chains. The Monte Carlo's figure then rests on what little holds the order together, and on the shape of the sample that was simulated, so it isn't given as a value. Whether and where the real crystal orders would also depend on quantum fluctuations and on the anisotropy, which is left out. The Curie–Weiss temperature is +6.4 K for these classical spins.", "Magnons, by UppASD's linear spin-wave theory without anisotropy: their band is 2.2 meV wide, and a softer mode lies below the long waves, so no speed is given for them.", "The remaining notes are on the crystal's structure and ground state.", "The magnetic order is undecided, since the lowest states are too close to rank with confidence.", "The gap depends on the order: in r²SCAN and on the same k-points, another state, with a net moment of 3.0 μB per formula unit, has a gap that is 0.07 eV narrower."]}, "run_times": {"this_property": ["r²SCAN single point, 13 runs (spin-polarised): from 89 s (20 atoms, 54 k-points) to 41 min (40 atoms, 24 k-points) on 16 vCPUs, summing to 2.1 h.", "r²SCAN single point, 2 runs (40 atoms, 24 k-points, spin-polarised): 4.5 to 12 min each on 32 vCPUs (Intel Xeon).", "UppASD, classical Heisenberg Monte Carlo temperature scan with the model's ground state and spin waves (2 spins and 2 couplings per cell, supercells of some thousands of spins): 25 s on 16 vCPUs (AMD EPYC).", "Together these used 43 vCPU-hours."]}}